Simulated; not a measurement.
{"formula": "RbCrSnS4", "space_group": "Pm", "property": "electric field gradients and quadrupole couplings", "method": {"name": "r²SCAN+rVV10", "program": "dft", "known_error": "In our tests on 74 crystals, none a known magnet or with a U, 83 quadrupole couplings lay typically 10% from the measured ones, but small ones can be far off, and in four salts with nearly degenerate d orbitals Fe's Mössbauer splittings were mostly 1.6 to 3 times too large."}, "notes": ["The gradients are for atoms at rest. Vzz is the tensor's principal value of largest size. A coupling is the size of eQVzz/h, for the isotope's tabulated quadrupole moment Q (Stone, IAEA, INDC(NDS)-0833, 2021). A site's number counts its element's sites in the structure's order.", "Spin–orbit coupling is left out, which can move the gradients at and beside Sn. In our tests it moved some heavy elements' by next to nothing, and Bi's in Bi₂Se₃ by over half.", "The gradients are those of the magnetic state, whose order, uneven filling of the orbitals or slight distortion can give a site a gradient or an asymmetry that the structure's symmetry forbids. Where it makes a site's atoms differ, the largest is given. An NQR line leaves out the hyperfine field of that order, which would split it.", "The remaining notes are on the crystal's structure and ground state.", "Without a U, the gap in r²SCAN+rVV10 of a compound with moments on an open d shell can be several times too narrow.", "r²SCAN+rVV10 can choose the wrong magnetic order, or give one to a crystal that really has none."], "caution": "Some of these results are doubtful; see the notes after them.", "structure": {"cell": {"a": 6.194, "b": 3.654, "c": 8.118, "beta": 105.44}, "sites": [["Rb", "1a", 0, 0, 0], ["Cr", "1a", 0.1372, 0, 0.5061], ["Sn", "1b", 0.6375, 0.5, 0.5032], ["S", "1a", 0.521, 0, 0.6849], ["S", "1a", 0.754, 0, 0.3231], ["S", "1b", 0.0449, 0.5, 0.6749], ["S", "1b", 0.2303, 0.5, 0.3363]], "relaxed_in": "r²SCAN+rVV10", "starting_structure": "a calculated one, made by putting other elements into a structure from the Materials Project or the Crystallography Open Database and relaxing it with the learned potential PET-OMat"}, "values": {"sites": {"Rb": {"Vzz_1e21_V_per_m2": -7.07, "asymmetry": 0.55, "Vzz_axis": "at 38° to its shortest bond (to S)", "isotope": "87Rb", "quadrupole_coupling_size_MHz": 22.8, "highest_NQR_line_MHz": 12.0}, "Cr": {"Vzz_1e21_V_per_m2": 0.5, "asymmetry": 0.29, "isotope": "53Cr", "quadrupole_coupling_size_MHz": 1.83, "highest_NQR_line_MHz": 0.926}, "Sn": {"Vzz_1e21_V_per_m2": -2.26, "asymmetry": 0.39}, "S1": {"Vzz_1e21_V_per_m2": -4.61, "asymmetry": 0.46, "isotope": "33S", "quadrupole_coupling_size_MHz": 7.74, "highest_NQR_line_MHz": 4.0}, "S2": {"Vzz_1e21_V_per_m2": -4.39, "asymmetry": 0.57, "isotope": "33S", "quadrupole_coupling_size_MHz": 7.37, "highest_NQR_line_MHz": 3.88}, "S3": {"Vzz_1e21_V_per_m2": 4.83, "asymmetry": 0.82, "isotope": "33S", "quadrupole_coupling_size_MHz": 8.1, "highest_NQR_line_MHz": 4.48}, "S4": {"Vzz_1e21_V_per_m2": 4.78, "asymmetry": 0.85, "isotope": "33S", "quadrupole_coupling_size_MHz": 8.02, "highest_NQR_line_MHz": 4.47}}}, "ground_state": {"method": "r²SCAN+rVV10", "program": "dft", "energy_above_hull_meV_per_atom": 0, "magnetic_order": "antiferromagnetic"}, "notes_on_the_results": {"notes": ["Where the asymmetry is near 1, Vzz's sign and axis say little."]}, "run_times": {"this_property": ["r²SCAN+rVV10 single point with electric field gradients (28 atoms, 60 k-points, spin-polarised): 69 s on 16 vCPUs (Intel Xeon)."]}}